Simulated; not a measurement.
{"formula": "Mg2As", "space_group": "I4/mmm", "property": "band gap", "method": {"name": "HSE06, without phonons or spin–orbit coupling", "program": "dft", "known_error": "In our tests HSE06 closed several narrow gaps, of up to 0.3 eV, and an optical one of 0.75 eV. A zero can also be false where the real crystal has a lower symmetry."}, "structure": {"cell": {"a": 4.1, "c": 13.977}, "sites": [["Mg", "4c", 0, 0.5, 0], ["Mg", "4e", 0, 0, 0.1715], ["As", "4e", 0, 0, 0.3618]], "relaxed_in": "r²SCAN", "starting_structure": "a calculated one from the Open Quantum Materials Database"}, "values": {"band_gap_eV": 0.0}, "ground_state": {"method": "r²SCAN", "program": "dft", "energy_above_hull_meV_per_atom": 127, "band_gap_eV": 0.0, "magnetic_order": "none"}, "run_times": {"this_property": ["HSE06 single point with band energies (6 atoms, 147 k-points, bands at 7 k-points): 9 s on 16 vCPUs (AMD EPYC)."]}}